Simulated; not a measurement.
{"formula": "Sc2HfCu", "space_group": "P4/mmm", "property": "optical response and colour of a metal", "method": {"name": "r²SCAN", "program": "dft", "known_error": "In our tests on 21 metals, its reflectance near 633 nm missed the measured one by 4 percentage points in the median, but by 19 to 28 in copper, TiN and AuAl₂, and in an earlier test by 38 in VN."}, "notes": ["The spectrum is that of independent particles, without local fields or spin–orbit coupling. The free electrons' damping isn't calculated, but taken as 0.1 eV. The transitions between bands are smeared by 0.1 eV, and their lifetimes, which would smooth peaks and dips, are left out.", "A reflectance is a flat surface's at normal incidence, and the colour is that of its mirror reflection in daylight. They and ε are means over polarisations. The film is free-standing and has that mean ε, and the sunlight is AM1.5G. The sphere is far smaller than the wavelength, and a value for a range is a mean over photon energy.", "r²SCAN puts the filled d bands of Cu too high, so any transitions from them begin too low, in a true metal by some tenths of an eV.", "The lowest plasmon is taken as the first energy at which ε₁ rises through zero with an ε₂ under 2, or under 5 if that zero is sharp. The strongest peak of energy loss can lie far higher. Over 8 eV ε₁ often grazes zero, so the plasmon can be many eV wide, and another zero could have counted. Its energy hasn't been tested against measurement."], "structure": {"cell": {"a": 3.168, "c": 8.002}, "sites": [["Sc", "2g", 0, 0, 0.2874], ["Hf", "1c", 0.5, 0.5, 0], ["Cu", "1d", 0.5, 0.5, 0.5]], "relaxed_in": "r²SCAN", "starting_structure": "a calculated one from the Alexandria database"}, "values": {"unscreened_plasma_energy_of_free_electrons_eV": 3.77, "least_unscreened_plasma_energy_over_polarisations_eV": 2.99, "polarisation_of_plasmon_and_onset": "across c", "lowest_plasmon_eV": 14.39, "interband_onset_eV": null, "reflectance_percent": {"450 nm": 47, "550 nm": 49, "633 nm": 56, "650 nm": 57}, "permittivity_at_633_nm": {"ε1": -5.1, "ε2": 13}, "interband_ε2": {"0.5 eV": 51, "0.75 eV": 38, "1 eV": 41, "1.25 eV": 32, "1.5 eV": 23, "2 eV": 13, "3 eV": 10, "5 eV": 7.8}, "plasmonic_quality_−ε1/ε2_at_633_nm": 0.38, "colour_CIELAB": {"L*": 76, "a*": 4, "b*": 5, "C*": 6}, "sunlight_absorbed_by_an_opaque_piece_percent": 40, "daylight_through_a_10_nm_film_percent": 35, "width_of_hyperbolic_range_eV": 0.0, "absorption_of_a_small_sphere_in_water_um2_per_um3": {"400 to 700 nm": 22, "700 to 1350 nm": 5.4}, "mean_interband_ε2_from_800_to_2500_nm": 36}, "ground_state": {"method": "r²SCAN", "program": "dft", "energy_above_hull_meV_per_atom": 75, "magnetic_order": "none"}, "notes_on_the_results": {"notes": ["The free electrons' plasma energy is 3.77 eV (4.1 across c and 3.0 along c). The plasmon is given for light polarised across c, where the crystal conducts best. That polarisation's ε₁ first rises through zero at 2.31 eV, but with an ε₂ of 10 that is too damped to count as a plasmon. The lowest zero that is sharp, or has little loss, is the plasmon at 14.39 eV. By axis, the lowest plasmons are: none under 8 eV (a zero at 2.31 eV is too damped) across c and 5.90 eV (a zero at 0.69 eV is too damped) along c.", "For light polarised across c, the ε₂ of the transitions between bands is already over 1 at 0.3 eV, the lowest energy that is looked at, so no onset is given. A clear window, in which it stays under 1 just above the plasmon, is looked for only where the plasmon lies under 5 eV.", "At 633 nm, depending on the polarisation, it reflects 53% across c and 62% along c, a contrast of 8 points by the unrounded values.", "The absorption of a small sphere of it in water has no strong, clear peak between 0.5 and 5 eV, but rises to 66 μm² per μm³ by 5 eV. The sphere's plasmon needs ε₁ near −3.5 and a small ε₂.", "From 2.32 eV to 3.30 eV, ε₁ is negative for one polarisation and positive for another, and that is the widest of several such stretches. But to count as hyperbolic it has to be larger in size than ε₂ in both, and no such range is 0.05 eV wide. Within that stretch it comes nearest at 2.64 eV, where ε is 1.8 + 12i across c and −4.6 + 8.9i along c."]}, "run_times": {"this_property": ["r²SCAN single point with independent-particle optics (4 atoms, 726 k-points, 363-point k-mesh for the optics, 74 bands, k·p interpolation between the k-points): 61 s on 4 vCPUs (Intel Xeon)."]}}